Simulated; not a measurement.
{"formula": "CsRb3Na2I6", "space_group": "C2/m", "property": "orbital make-up of the electronic states", "method": {"name": "r²SCAN+rVV10, with Löwdin's projections of the states", "program": "our DFT code", "known_error": "In our tests on 61 crystals, our DFT code and VASP agreed within 0.05 eV on a centre and 1 point on a share nine times in ten, but another choice of orbitals often changes a share by 10 to 60% of itself, and typically moves a centre by 0.1 eV, or by 0.3 for an early metal's d and 0.7 for a metal's p."}, "notes": ["Our DFT code projects the states on free atoms' orbitals, made orthogonal by Löwdin's method, and our own script averages over energy, so counts and shares are approximate.", "A shell's centre is the mean energy of the middle 80% of its filled states, over all its element's atoms, and its marks are the means around their 10% and 90% points. Its count includes its share of the bonds, so a formally empty shell has one too.", "Energies are from the valence-band top, and states are counted down to −17 eV. A shell may have gaps between its marks, so its centre is a mean and needn't be a level. Weight in a distant band can pull a mark far out, and the centre too.", "The shares of the highest filled and the lowest empty state are means over any states that are degenerate with them. Those within 0.3 eV can differ, since a flatter band nearby can outweigh that state.", "The empty d shell of Cs isn't projected on, so the other atoms' shares take in part of that weight.", "These states are calculated without spin–orbit coupling, which would split Cs 5p, I 5p and Rb 4p.", "The remaining notes are on the crystal's structure and ground state.", "The gap of a halide in r²SCAN+rVV10 is typically 25 to 35% too narrow, by our tests.", "With spin–orbit coupling a gap in r²SCAN+rVV10 is usually too narrow, so it needn't be nearer the real one than the gap without."], "caution": "Some of these results are doubtful; see the notes after them.", "values": {"filled_shells": {"Cs 5p": {"electrons_per_atom": 6.0, "centre_eV": -6.86, "lower_mark_eV": -6.9, "upper_mark_eV": -6.7}, "Rb 4p": {"electrons_per_atom": 6.0, "centre_eV": -9.58, "lower_mark_eV": -9.8, "upper_mark_eV": -9.3}, "I 5p": {"electrons_per_atom": 5.7, "centre_eV": -0.59, "lower_mark_eV": -1.2, "upper_mark_eV": -0.2}}, "shares_within_0.3_eV_of_the_valence_band_top_percent": {"I 5p": 98, "the rest": 2}, "shares_within_0.3_eV_of_the_conduction_band_bottom_percent": {"I 5p": 3, "the rest": 97}, "shares_of_the_highest_filled_state_percent": {"I 5p": 99, "the rest": 1}, "shares_of_the_lowest_empty_state_percent": {"the rest": 100}}, "structure": {"cell": {"a": 21.741, "b": 5, "c": 10.114, "beta": 103.21}, "sites": [["Cs", "2a", 0, 0, 0], ["Rb", "2c", 0, 0, 0.5], ["Rb", "4i", 0.3396, 0, 0.1682], ["Na", "4i", 0.3263, 0, 0.6555], ["I", "4i", 0.1734, 0, 0.1133], ["I", "4i", 0.1736, 0, 0.5684], ["I", "4i", 0.4834, 0, 0.7302]], "relaxed_in": "r²SCAN+rVV10", "starting_structure": "a calculated one from the Alexandria database"}, "ground_state": {"method": "r²SCAN+rVV10", "program": "our DFT code", "energy_above_hull_meV_per_atom": 46, "magnetic_order": "none"}, "notes_on_the_results": {"notes": ["The highest energy at which Cs 5p holds most of the states is −6.73 eV, and the next band begins 5.25 eV above that. The highest energy at which Rb 4p holds most of the states is −9.23 eV, and the next band begins 2.30 eV above that.", "The rest of the states lies in shells that aren't named, such as most elements' outer s, or in no orbital, as between the atoms. At the conduction-band bottom it is so large that the named shells are a poor description. Most metals' empty p shells aren't projected on, so their neighbours' counts and shares take in part of that weight."]}, "run_times": {"this_property": ["Our DFT code, r²SCAN+rVV10 single point with density of states (12 atoms, 75 k-points, 864-point k-mesh for the density of states): 2.5 min on 16 vCPUs (Intel Xeon)."]}}